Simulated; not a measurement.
{"formula": "LiPuO2(AsO4)", "space_group": "P-1", "property": "electric field gradients and quadrupole couplings", "method": {"name": "r²SCAN", "program": "dft", "known_error": "In our tests on 74 crystals, none a known magnet or with a U, 83 quadrupole couplings lay typically 10% from the measured ones, but small ones can be far off, and in four salts with nearly degenerate d orbitals Fe's Mössbauer splittings were mostly 1.6 to 3 times too large."}, "notes": ["The gradients are for atoms at rest. Vzz is the tensor's principal value of largest size. A coupling is the size of eQVzz/h, for the isotope's tabulated quadrupole moment Q (Stone, IAEA, INDC(NDS)-0833, 2021). A site's number counts its element's sites in the structure's order.", "Spin–orbit coupling is left out, which can move the gradients at and beside Pu. In our tests it moved some heavy elements' by next to nothing, and Bi's in Bi₂Se₃ by over half.", "The gradients are those of the magnetic state, whose order, uneven filling of the orbitals or slight distortion can give a site a gradient or an asymmetry that the structure's symmetry forbids. Where it makes a site's atoms differ, the largest is given. An NQR line leaves out the hyperfine field of that order, which would split it.", "The remaining notes are on the crystal's structure and ground state.", "A partly filled 5f shell has several states in r²SCAN, and a calculation can end in one that is up to 0.1 eV per atom above the lowest, with another gap and another ranking of the magnetic orders.", "r²SCAN puts the filled 5f levels of plutonium too high and the empty ones too low, so the real gap may be much wider than r²SCAN's, as it was by 1.5 to 2 eV in our tests of three dioxides.", "With spin–orbit coupling a gap in r²SCAN is usually too narrow, so it needn't be nearer the real one than the gap without.", "r²SCAN can choose the wrong magnetic order, or give one to a crystal that really has none."], "caution": "Some of these results are doubtful; see the notes after them.", "values": {"sites": {"Li": {"Vzz_1e21_V_per_m2": 0.141, "asymmetry": 0.55, "isotope": "7Li", "quadrupole_coupling_size_MHz": 0.137, "highest_NQR_line_MHz": 0.072}, "Pu1": {"Vzz_1e21_V_per_m2": null}, "Pu2": {"Vzz_1e21_V_per_m2": null}, "As": {"Vzz_1e21_V_per_m2": -1.0, "asymmetry": 0.72, "Vzz_axis": "at 45° to its shortest bond (to O)", "isotope": "75As", "quadrupole_coupling_size_MHz": 7.54, "highest_NQR_line_MHz": 4.09}, "O1": {"Vzz_1e21_V_per_m2": 3.53, "asymmetry": 0.36, "isotope": "17O", "quadrupole_coupling_size_MHz": 2.19, "highest_NQR_line_MHz": 0.641}, "O2": {"Vzz_1e21_V_per_m2": 11.9, "asymmetry": 0.24, "isotope": "17O", "quadrupole_coupling_size_MHz": 7.38, "highest_NQR_line_MHz": 2.19}, "O3": {"Vzz_1e21_V_per_m2": 2.07, "asymmetry": 0.2, "isotope": "17O", "quadrupole_coupling_size_MHz": 1.28, "highest_NQR_line_MHz": 0.381}, "O4": {"Vzz_1e21_V_per_m2": 12.3, "asymmetry": 0.15, "isotope": "17O", "quadrupole_coupling_size_MHz": 7.61, "highest_NQR_line_MHz": 2.27}, "O5": {"Vzz_1e21_V_per_m2": 12.4, "asymmetry": 0.33, "isotope": "17O", "quadrupole_coupling_size_MHz": 7.7, "highest_NQR_line_MHz": 2.26}, "O6": {"Vzz_1e21_V_per_m2": 13.0, "asymmetry": 0.23, "isotope": "17O", "quadrupole_coupling_size_MHz": 8.02, "highest_NQR_line_MHz": 2.38}}}, "structure": {"cell": {"a": 5.012, "b": 5.243, "c": 10.169, "alpha": 90.16, "beta": 97.1, "gamma": 105.61}, "sites": [["Li", "2i", 0.0525, 0.4504, 0.767], ["Pu", "1a", 0, 0, 0], ["Pu", "1h", 0.5, 0.5, 0.5], ["As", "2i", 0.4266, 0.0287, 0.7443], ["O", "2i", 0.178, 0.4785, 0.4031], ["O", "2i", 0.1995, 0.835, 0.8381], ["O", "2i", 0.251, 0.3018, 0.992], ["O", "2i", 0.2578, 0.8374, 0.1652], ["O", "2i", 0.2965, 0.2741, 0.6796], ["O", "2i", 0.4588, 0.8388, 0.6185]], "relaxed_in": "r²SCAN", "starting_structure": "a guess, made by putting other elements into another crystal's structure, and relaxing or resizing it with learned potentials"}, "ground_state": {"method": "r²SCAN", "program": "dft", "energy_above_hull_meV_per_atom": 0, "magnetic_order": "ferromagnetic", "kind_of_order_is_decided_in_this_method": false}, "notes_on_the_results": {"notes": ["In 10²¹ V/m², Vzz comes out as +141 (asymmetry 0.09) at Pu1 and +128 (asymmetry 0.60) at Pu2. That isn't given as a value, since the f shell may be partly filled, and this calculation can't be relied on for which of its orbitals are filled.", "By Löwdin's projections, As's p orbital along the axis of Vzz holds 0.66 electrons, and the two across it 0.66 each on average. These counts move charge from anions to cations, so they compare only between sites with like neighbours, and to about 0.03 electron. In our tests an imbalance of under 0.2 electron followed the gradient poorly.", "The remaining notes are on the crystal's structure and ground state.", "The ground state's moments on plutonium are the spins alone, without the orbital moments that spin–orbit coupling brings. The real moments on plutonium, and their order, may be quite different, or they may vanish.", "The magnetic order is undecided, since the lowest states are too close to rank with confidence.", "The gap depends on the order: in r²SCAN and on the same k-points, another state, with opposed spins and no net moment, has a gap that is 0.08 eV wider."]}, "run_times": {"this_property": ["r²SCAN single point with electric field gradients (18 atoms, 168 k-points, spin-polarised): 2.1 min on 16 vCPUs (Intel Xeon).", "r²SCAN single point (18 atoms, 168 k-points, spin-polarised): 1.9 min on 16 vCPUs (Intel Xeon).", "Together these used 63 vCPU-minutes."]}}